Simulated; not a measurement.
{"formula": "CdSb2O6", "space_group": "P-31m", "property": "phonon spectrum", "method": {"name": "harmonic phonons by finite displacements in r²SCAN", "program": "The DFT code for the forces and phonopy 4.13 for the interpolation, with our own scripts for the force constants and sums", "known_error": "In our tests of r²SCAN on insulators without moments, the highest optical frequency at Γ, without any longitudinal shift, was typically 1.3% from the measured one (91 crystals) and the entropy at 298 K 1.2% (62), with nine in ten within about 6 and 4%, but one soft polar mode was 30% too low."}, "notes": ["The force constants are from frozen waves at 6 distinct wavevectors, on a superlattice that is at least 10 Å across.", "The LO–TO splitting is from Born charges and ε∞ found by perturbation theory with r²SCAN.", "The optical frequencies at Γ are without the shift of the longitudinal modes.", "The sums over the modes are given whether or not the crystal survives to each temperature, and leave out anharmonicity and thermal expansion.", "An instability between the calculated wavevectors could be missed, as could a weak one to a uniform strain.", "The Debye temperature is that of a Debye spectrum with the same mean frequency, and can lie far from the usual one, which rests on the sound waves.", "The dispersion's lines are in the reciprocal axes of the conventional cell, and run from Γ up to the wave that doubles the primitive cell. A point with * is interpolated, which is least sure for the lowest branches, and can make a real mode imaginary. At ζ = 0 the longitudinal modes have their shift for that direction.", "The values leave out spin–orbit coupling.", "The remaining notes are on the crystal's structure and ground state.", "The gap of an oxide of Zn, Cd, In or tetravalent Sn in r²SCAN is often half the real one."], "structure": {"cell": {"a": 5.26, "c": 4.827}, "sites": [["Cd", "1a", 0, 0, 0], ["Sb", "2d", "1/3", "2/3", 0.5], ["O", "6k", 0.3657, 0, 0.2764]], "relaxed_in": "r²SCAN", "starting_structure": "a calculated one from the Materials Project"}, "values": {"has_imaginary_modes": false, "highest_frequency_cm-1": 698, "optical_frequencies_at_gamma_cm-1": [119, 130, 130, 133, 241, 241, 280, 308, 308, 322, 322, 349, 521, 521, 525, 525, 564, 565, 565, 591, 657, 657, 662, 665], "highest_longitudinal_frequency_at_gamma_cm-1": 698, "frequencies_at_zone_boundary_cm-1": {"A": [65, 65, 107, 107, 115, 147, 150, 207, 207, 305, 316, 316, 325, 329, 329, 512, 512, 515, 515, 552, 552, 602, 655, 659, 669, 669, 687], "L": [65, 92, 106, 114, 126, 150, 197, 213, 223, 259, 275, 288, 288, 347, 390, 515, 518, 551, 554, 556, 596, 604, 608, 635, 664, 673, 685], "M": [82, 93, 104, 106, 107, 127, 206, 225, 229, 257, 279, 300, 307, 337, 371, 511, 524, 524, 548, 579, 583, 587, 642, 664, 665, 674, 685]}, "dispersion_cm-1": {"(ζ, 0, 0)": {"ζ = 0": [0, 0, 0, 119, 130, 133, 141, 241, 241, 280, 308, 322, 322, 349, 350, 521, 521, 525, 559, 564, 565, 591, 657, 657, 662, 665, 698], "ζ = 1/4*": [49, 58, 109, 110, 116, 136, 140, 235, 244, 268, 301, 306, 329, 329, 363, 515, 523, 540, 549, 556, 571, 596, 649, 661, 664, 668, 693], "ζ = 1/2": [82, 93, 104, 106, 107, 127, 206, 225, 229, 257, 279, 300, 307, 337, 371, 511, 524, 524, 548, 579, 583, 587, 642, 664, 665, 674, 685]}, "(ζ, ζ, 0)": {"ζ = 0": [0, 0, 0, 119, 130, 133, 141, 241, 241, 280, 308, 322, 322, 349, 350, 521, 521, 525, 559, 564, 565, 591, 657, 657, 662, 665, 698], "ζ = 1/3*": [96, 96, 111, 111, 112, 124, 205, 205, 228, 278, 278, 305, 305, 312, 378, 493, 525, 525, 559, 575, 575, 614, 644, 644, 675, 675, 680], "ζ = 1/2": [82, 93, 104, 106, 107, 127, 206, 225, 229, 257, 279, 300, 307, 337, 371, 511, 524, 524, 548, 579, 583, 587, 642, 664, 665, 674, 685]}, "(0, 0, ζ)": {"ζ = 0": [0, 0, 0, 130, 130, 133, 162, 241, 241, 280, 308, 308, 322, 322, 349, 521, 521, 525, 525, 565, 565, 591, 657, 657, 662, 665, 680], "ζ = 1/4": [41, 41, 74, 121, 121, 140, 160, 223, 223, 289, 314, 314, 324, 324, 340, 513, 513, 527, 527, 555, 555, 596, 659, 661, 663, 663, 684], "ζ = 1/2": [65, 65, 107, 107, 115, 147, 150, 207, 207, 305, 316, 316, 325, 329, 329, 512, 512, 515, 515, 552, 552, 602, 655, 659, 669, 669, 687]}}, "density_of_states": {"bin_width_cm-1": 40, "percent_of_modes": [0, 4, 12, 8, 2, 7, 5, 10, 5, 3, 0, 0, 4, 12, 9, 3, 13, 3]}, "mean_frequency_cm-1": 381, "mean_frequency_by_element_cm-1": {"Cd": 116, "Sb": 239, "O": 472}, "debye_temperature_of_the_mean_frequency_K": 730, "widest_gap_cm-1": 95, "branch_groups": [{"branches": 15, "range_cm-1": [0, 398], "kinetic_energy_percent": {"O": 45, "Sb": 35, "Cd": 20}}, {"branches": 12, "range_cm-1": [493, 698], "kinetic_energy_percent": {"O": 93}}], "zero_point_energy_meV_per_atom": 70.8, "vibrational_free_energy_meV_per_atom": {"50 K": 71, "100 K": 69, "200 K": 60, "298 K": 44, "600 K": -40, "1000 K": -206}, "vibrational_entropy_J_per_K_mol_atoms": {"50 K": 1.5, "100 K": 5.0, "200 K": 12.4, "298 K": 19.0, "600 K": 33.6, "1000 K": 45.7}, "isochoric_heat_capacity_J_per_K_mol_atoms": {"50 K": 3.2, "100 K": 7.5, "200 K": 14.2, "298 K": 18.4, "600 K": 22.9, "1000 K": 24.2}, "isochoric_specific_heat_at_298_K_J_per_g_K": 0.366, "mean_on_site_force_constant_N_per_m": {"Cd": 104, "Sb": 597, "O": 239}, "rms_displacement_along_one_axis_at_298_K_Å": {"Cd": 0.082, "Sb": 0.064, "O": 0.081}, "rms_displacement_along_one_axis_at_0_K_Å": {"Cd": 0.038, "Sb": 0.03, "O": 0.054}, "rms_displacement_by_axis_at_298_K_Å": {"Cd": {"c": 0.079, "perpendicular to c": 0.083}, "Sb": {"c": 0.074, "perpendicular to c": 0.058}, "O": {"c": 0.086, "perpendicular to c": 0.079}}}, "ground_state": {"method": "r²SCAN", "program": "dft", "energy_above_hull_meV_per_atom": 0, "magnetic_order": "none"}, "notes_on_the_results": {"notes": ["The zone's boundary is listed only where a wave doubles the cell. The softest mode there has 73% of its kinetic energy on Sb and 27% on O, and moves the atoms mostly perpendicular to c."]}, "run_times": {"this_property": ["r²SCAN single point, 9 runs (9 atoms, 288 k-points): 13 to 30 s each on 4 vCPUs (AMD EPYC), summing to 3.7 min.", "r²SCAN single point, 32 runs: from 10 s (18 atoms, 144 k-points) to 43 s (36 atoms, 72 k-points) on 16 vCPUs (AMD EPYC), summing to 11 min.", "r²SCAN DFPT permittivity and Born charges with their ground state (9 atoms, 150 k-points, further k-points of its own for the field's response): 13 s on 16 vCPUs (AMD EPYC).", "phonopy, phonon spectrum and thermal properties from given force constants (9 atoms): 3 s on 4 vCPUs (AMD EPYC).", "phonopy, phonon density of states from given force constants (9 atoms): 2 s on 4 vCPUs (AMD EPYC).", "phonopy, phonon dispersion from given force constants (9 atoms): 1 s on 4 vCPUs (AMD EPYC).", "Together these used 3.3 vCPU-hours."]}}